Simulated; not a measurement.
{"material": "amorphous Ge₁₆As₉P₇Se₆₈", "nominal_atomic_percent": {"As": 9.0, "Ge": 16.0, "P": 7.0, "Se": 68.0}, "how_its_cells_were_made": "A learned potential (a NEP) cooled 6 melts of about 100 atoms (starting temperature 1200 K) at 0.7 K/ps, under 0.3 GPa, and another, PET-MAD, annealed them. VASP, in r²SCAN+rVV10 without spin, then relaxed each glass's atoms and volume at 0 K. The melts were cooled under a load, which was chosen to bring six trial glasses near their measured densities. So fast a quench leaves more disorder than a real glass has, and the composition may really crystallise or unmix.", "cell": "Number 5 of 6. One cell's values scatter about the glass's.", "atoms_in_the_cell": {"As": 9, "Ge": 16, "P": 7, "Se": 68}, "structure": {"method": "A learned potential's quench, last relaxed in r²SCAN+rVV10 by our DFT code.", "cubic_cell_side_angstrom": 14.342, "positions_angstrom": {"As": [[14.23, 13.27, 4.92], [5.32, 7.07, 10.89], [13.55, 7.02, 6.65], [7.8, 12.9, 3.53], [8.03, 0.81, 14.25], [2.29, 4.1, 5.69], [10.07, 7.63, 7.04], [5.01, 0.62, 7.48], [5.28, 10.34, 14.05]], "Ge": [[0.43, 1.11, 6.03], [5.06, 13.64, 1.99], [9.37, 5.42, 1.9], [7.23, 8.83, 8.57], [1.44, 10.57, 6.63], [3.49, 5.04, 12.97], [6.49, 0.38, 11.01], [8.7, 1.01, 8.31], [7.5, 3.39, 4.07], [1.17, 7.43, 3.44], [4.35, 9.51, 8.51], [13.83, 2.82, 8.43], [9.28, 9.62, 2.01], [12.22, 9.94, 0.93], [0.33, 4.68, 11.38], [11.8, 6.74, 10.46]], "P": [[11.04, 2.69, 0.66], [7.63, 8.12, 1.04], [3.32, 7.8, 1.01], [11.67, 9.9, 11.96], [0.97, 12.12, 12.84], [12.15, 14.08, 2.23], [12.31, 0.11, 8.87]], "Se": [[0.37, 9.69, 3.78], [13.77, 1.39, 2.14], [9.49, 2.3, 4.88], [13.03, 1.91, 14.31], [3.68, 3.93, 7.67], [13.1, 8.83, 13.37], [10.23, 8.24, 11.39], [0.5, 4.88, 8.99], [2.43, 13.76, 13.56], [2.21, 1.91, 4.67], [9.81, 2.9, 13.28], [4.96, 1.67, 1.97], [5.46, 2.15, 4.28], [3.35, 7.22, 4.44], [1.18, 6.92, 1.12], [7.21, 12.85, 1.09], [13.0, 10.11, 10.13], [14.03, 11.45, 1.46], [8.61, 10.73, 4.06], [10.2, 13.54, 8.76], [3.25, 8.99, 13.44], [12.12, 2.14, 9.95], [2.37, 10.74, 4.44], [2.49, 3.05, 13.79], [5.43, 12.79, 4.16], [13.87, 11.98, 6.89], [4.65, 5.99, 0.45], [3.15, 12.52, 1.16], [1.13, 1.09, 8.31], [1.24, 2.51, 11.87], [13.8, 7.88, 9.96], [4.46, 0.32, 9.82], [5.75, 2.94, 7.24], [7.19, 6.6, 9.41], [3.68, 4.97, 3.94], [7.22, 5.6, 4.92], [6.0, 10.2, 10.1], [9.4, 9.62, 8.18], [13.36, 12.72, 13.89], [1.67, 6.41, 12.24], [12.04, 8.84, 6.37], [13.83, 6.09, 4.39], [7.16, 13.92, 7.22], [11.39, 8.6, 2.71], [9.27, 6.43, 4.08], [10.2, 1.04, 2.07], [3.44, 7.52, 9.38], [5.81, 9.12, 6.66], [7.65, 12.69, 11.47], [10.78, 5.81, 8.54], [9.29, 13.92, 12.58], [9.32, 6.77, 0.0], [2.93, 11.38, 8.29], [10.25, 11.15, 0.42], [13.03, 2.73, 6.21], [9.39, 2.95, 7.13], [5.56, 9.84, 1.94], [4.95, 4.67, 11.13], [12.69, 13.14, 10.72], [11.92, 13.83, 4.51], [7.72, 3.74, 1.74], [11.58, 4.46, 1.9], [1.24, 8.26, 7.07], [7.89, 2.12, 10.22], [12.38, 4.96, 11.96], [0.74, 13.31, 10.86], [7.27, 9.03, 13.35], [5.92, 1.2, 13.16]]}}, "density": {"method": "The volume that VASP's r²SCAN+rVV10 gave after the learned potential's quench.", "known_error": "It was about 4% under the measured density in 32 chalcogenide glasses and films.", "g_per_cm3": 4.18}, "thermal_conductivity": {"method": "Calculated by the harmonic theory of Allen and Feldman, in r²SCAN+rVV10 without spin, by our plane-wave PAW DFT code. That relaxed the cell's atoms again at its volume, to 0.003 eV/Å, and found its force constants by perturbation theory, at 300 eV and Γ. They were interpolated to 4×4×4 wavevectors, with the long-ranged forces of the Born charges. A mode's diffusivity sums its couplings to the others by the heat flux, and we gave that sum's delta function a Gaussian's standard deviation of 0.41 meV, which is four spacings of the lower half of the modes. The modes have Bose–Einstein statistics, and the structure is frozen at every temperature. Anharmonicity, the long free paths of sound waves, any electrons' heat and a film's interfaces are left out.", "known_error": "It usually reads low, and it failed its check on changes. For about 35 chalcogenide glasses and films at room temperature, it gave a median of about 0.75 of the measured value, and 0.6 to 1.15 for eight in ten. Most bulk selenides read about 0.7, as did Ge₂Sb₂Te₅, the best-measured film, while one laboratory's films and two Te-rich glasses mostly read high. It followed the changes among bulk Ge–Ga–Se glasses, but among like tellurides it did worse than assuming none. Other temperatures are unchecked, and many such glasses soften or crystallise below 600 K.", "at_300_k_w_per_m_k": 0.146, "along_x_y_and_z_at_300_k_w_per_m_k": [0.158, 0.134, 0.145], "by_temperature_w_per_m_k": {"100 K": 0.13, "150 K": 0.139, "200 K": 0.143, "250 K": 0.145, "300 K": 0.146, "400 K": 0.147, "500 K": 0.147, "600 K": 0.148}}, "dielectric_response": {"method": "Perturbation theory in r²SCAN+rVV10 by our DFT code, on one shifted k-point, with the ions' part from the harmonic modes at Γ. One soft mode can dominate that part in a cell.", "known_error": "These weren't checked against measurements, and defect levels in a quenched cell's gap can inflate them. In 99 chalcogenide cells the electronic constant was a median 6% above that of a method in VASP, and the static one 9%.", "electronic_dielectric_constant": 7.15, "static_dielectric_constant": 11.0, "mean_born_charges_e": {"As": 1.72, "Ge": 2.41, "P": 1.47, "Se": -0.95}}, "run_times": ["r²SCAN+rVV10 relaxation, perturbation theory with a field and Allen–Feldman sums in our DFT code (100 atoms): 933 s on 16 vCPUs (AMD EPYC)."]}